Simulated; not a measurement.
{"formula": "AlV2Te4", "space_group": "Fd-3m", "property": "plasma frequency and Fermi velocity", "method": {"name": "r²SCAN+rVV10", "program": "The DFT code and BoltzTraP2 26.3.1", "known_error": "In our tests on 28 metals, its plasma frequencies missed the measured ones by 13% in the median and were mostly too high, most of all in the magnets Fe and FeSn, at 1.7 and 2.6 times the measured."}, "notes": ["BoltzTraP2 interpolated the bands from 145 irreducible k-points. The sums over the Fermi surface are at 300 K, without spin–orbit coupling. The plasma frequency is Drude's, unscreened. All electrons are taken to have one mean free path λ, which isn't calculated. Correlations that make electrons heavier are left out.", "These are the figures of the magnetic order that is given, and can change much with that order.", "The remaining notes are on the crystal's structure and ground state.", "r²SCAN+rVV10 can give a metal moments that are too large, or that the real one lacks, and can choose the wrong order."], "caution": "Some of these results are doubtful; see the notes after them.", "values": {"plasma_frequency_eV": 0.51, "rms_fermi_velocity_1e5_m_per_s": 1.19, "resistivity_times_mean_free_path_1e-16_ohm_m2": 277, "spin_polarisation_of_current_percent": 100}, "structure": {"origin_choice": 2, "cell": {"a": 11.474}, "sites": [["Al", "8a", 0.125, 0.125, 0.125], ["V", "16d", 0.5, 0.5, 0.5], ["Te", "32e", 0.2573, 0.2573, 0.2573]], "relaxed_in": "r²SCAN+rVV10", "starting_structure": "a calculated one from the Alexandria database"}, "ground_state": {"method": "r²SCAN+rVV10", "program": "dft", "energy_above_hull_meV_per_atom": 26, "magnetic_order": "ferromagnetic"}, "notes_on_the_results": {"notes": ["The mean plasma frequency is 0.51 eV for the majority spin and 0.02 eV for the minority spin, which add in squares. In these sums the two spins have 0.19 and 0.00 states per eV and atom. With one relaxation time, the current's spin polarisation is 100%, in favour of the majority spin.", "In this method it has few carriers, whose number rests on a slight overlap of the bands, so these figures are only rough.", "The remaining notes are on the crystal's structure and ground state.", "The V ions lie on a symmetry axis and, by a rough count from the net moment, may have their d level partly filled, and no run started from a Jahn–Teller distortion that alternates from ion to ion. So r²SCAN+rVV10 could have missed a gap that needs such a distortion, or an order of the orbitals or charges.", "Spin–orbit coupling takes the ground state's density of states at the Fermi level from 0.29 to 0.02 per eV per atom."]}, "run_times": {"this_property": ["r²SCAN+rVV10 single point with band energies, 7 runs (14 atoms, 6×6×6 k-mesh, spin-polarised): from 9 s (bands at 29 k-points) to 46 s (bands at 320 k-points) on 16 vCPUs (AMD EPYC), summing to 2.9 min.", "BoltzTraP2, band interpolation and Boltzmann transport, 4 runs (14 atoms, 14 bands): from 3 s (72 irreducible k-points) to 5 s (145 irreducible k-points) on 4 vCPUs (Intel Xeon), summing to 17 s.", "Together these used 47 vCPU-minutes."]}}